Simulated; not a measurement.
{"formula": "CoP", "space_group": "Pnma", "property": "relaxed structure and ground state", "method": {"name": "r²SCAN+rVV10", "program": "dft", "in_general": "The crystal is relaxed with density functional theory in a plane-wave PAW code, using r²SCAN+rVV10, with spin. That is r²SCAN, a meta-GGA functional, with the nonlocal rVV10 term for dispersion forces. DFT starts from a learned potential's guess (PET-MAD or PET-OMat) where that lies near the starting structure, and from the starting structure too where the guess goes far. A few collinear magnetic orders are tried wherever a moment survives, and the relaxation keeps the starting symmetry unless such an order lowers it. All this is at 0 K, for perfectly ordered crystals, without zero-point energy, spin–orbit coupling or a Hubbard U.", "caveats": ["In our tests, without rVV10, r²SCAN made most magnetic metals' net moments too large, a few by over half. A weak moment can be several times too large, and even a large one may not be real.", "r²SCAN puts the magnetic metals Cr, Fe and Co too low in energy beside many of their compounds, so one that has been made can seem unstable, most of all where that element is among its competing phases. In our tests, the formation energies of CoSb, Co₂P, Zr₂Co, HfCo₂, FeGe, FeSi and Cr₃Si lay about 0.1 to 0.2 eV per atom above measured ones, but those of Pt's alloys with Cr or Fe (CrPt₃, FePt, FePt₃ and Fe₃Pt) lay about as far below."]}, "notes": ["r²SCAN puts the magnetic metals Cr, Fe and Co too low in energy beside many of their compounds, so one that has been made can seem unstable, most of all where that element is among its competing phases. In our tests, the formation energies of CoSb, Co₂P, Zr₂Co, HfCo₂, FeGe, FeSi and Cr₃Si lay about 0.1 to 0.2 eV per atom above measured ones, but those of Pt's alloys with Cr or Fe (CrPt₃, FePt, FePt₃ and Fe₃Pt) lay about as far below.", "In our tests, without rVV10, r²SCAN made most magnetic metals' net moments too large, a few by over half. A weak moment can be several times too large, and even a large one may not be real."], "caution": "Some of these results are doubtful; see the notes after them.", "values": {"volume_Å3_per_atom": 11.22, "density_g_per_cm3": 6.65, "formation_energy_eV_per_atom": -0.53, "cohesive_energy_eV_per_atom": 4.8, "band_gap_eV": 0.0, "magnetic_order": "ferromagnetic", "net_spin_moment_μB_per_formula_unit": 0.29, "largest_atomic_spin_moment_μB": 0.31}, "structure": {"cell": {"a": 4.993, "b": 3.251, "c": 5.53}, "sites": [["Co", "4c", -0.001, 0.25, 0.2008], ["P", "4c", 0.1919, 0.25, 0.5811]], "relaxed_in": "r²SCAN+rVV10", "starting_structure": "a measured one from the Crystallography Open Database", "before_relaxation": {"space_group": "Pnma", "cell": {"a": 5.076, "b": 3.281, "c": 5.599}, "sites": [["Co", "4c", 0.005, 0.25, 0.2], ["P", "4c", 0.19, 0.25, 0.57]]}}, "measured": ["Measured at an unlisted temperature: a = 5.076 Å, b = 3.281 Å and c = 5.599 Å (Wyckoff, Crystal Structures, volume 1, 1963; COD 9008928). The relaxed volume is 3.7% smaller. In the measured cell, the relaxed fractional coordinates put every atom within 0.07 Å of its measured place."], "notes_on_the_results": {"notes": ["Relaxed CoP: space group Pnma, 8 atoms in the primitive cell, 11.22 Å³ per atom, 6.65 g/cm³", "Neighbours: Co has 6 P at 2.19 to 2.34 Å and 4 Co (2 at 2.56 and 2 at 2.75 Å) [CoP₆ octahedron, angles 72 to 105°]. P has 6 Co at 2.19 to 2.34 Å.", "Formation energy: −0.530 eV per atom, from ferromagnetic fcc Co (space group Fm-3m, lower in r²SCAN+rVV10 than its usual form) and black P (space group Cmce; measured enthalpies usually start from red P or else from white P, which lies higher).", "Magnetism: ferromagnetic, with a net moment of 0.29 μB per formula unit (μ₀M = 0.150 T). The moments within atomic spheres, whose radii are about 0.4 of each atom's shortest bond and so grow with it, are Co 0.31 μB. DFT often gives a metal weak moments that the real one lacks, so these may not be real.", "This is the lowest state found from 13 collinear starts. On the structure relaxed from parallel spins, rougher runs with fewer k-points give the states these energies in meV per Co, by the share of Co–Co pairs that are opposed: parallel, 0; half at 2.75 Å and all at 5.53 Å, +8.1; half at 2.75 Å and none at 5.53 Å, +10.0; no moments, +11.4. With each relaxed and with the full k-points, the best other state lies 5.9 meV per Co higher.", "Band gap (r²SCAN+rVV10): none, so it is a metal. The density of states at the Fermi level, averaged over about 0.1 eV, is 0.31 per eV per atom. Its spin polarisation is 53%, in favour of the majority spin."]}, "run_times": {"this_calculation": ["r²SCAN+rVV10 single point, 7 runs (8 atoms): from 7 s (90 k-points, spin-polarised) to 20 s (360 k-points, spin-polarised, light settings) on 4 vCPUs, summing to 83 s.", "r²SCAN+rVV10 single point, 10 runs (spin-polarised): from 6 s to 15 s (both of those: 16 atoms, 192 k-points, light settings) on 16 vCPUs (AMD EPYC), summing to 84 s.", "r²SCAN+rVV10 relaxation, 8 runs: from 14 s (16 atoms, 240 k-points, spin-polarised, 3 steps) to 49 s (16 atoms, 504 k-points, spin-polarised, 5 steps) on 16 vCPUs, summing to 3.3 min.", "r²SCAN+rVV10 single point (8 atoms, 360 k-points, spin-polarised, light settings): 14 s on 16 vCPUs (AMD EPYC).", "r²SCAN+rVV10 single point (8 atoms, 360 k-points, spin-polarised, light settings): 94 s on 4 vCPUs (Intel Xeon).", "r²SCAN+rVV10 single point with band energies (8 atoms, 1,008 k-points, bands at 408 k-points, spin-polarised): 13 s on 16 vCPUs (AMD EPYC).", "Together these used 94 vCPU-minutes."]}}